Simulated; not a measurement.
{"formula": "HfTi3Sb2As2", "space_group": "P3m1", "property": "electric field gradients and quadrupole couplings", "method": {"name": "r²SCAN", "program": "dft", "known_error": "In our tests on 74 crystals, 83 quadrupole couplings of various elements lay typically 10% from the measured ones, and within 25% four times in five, though small ones can be far off."}, "notes": ["The gradients are for atoms at rest. Vzz is the tensor's principal value of largest size. A coupling is the size of eQVzz/h, for the isotope's tabulated quadrupole moment Q (Stone, IAEA, INDC(NDS)-0833, 2021). A site's number counts its element's sites in the structure's order.", "Spin–orbit coupling is left out, which can move the gradients at and beside Hf and Sb. In our tests it moved some heavy elements' by next to nothing, and Bi's in Bi₂Se₃ by over half."], "structure": {"cell": {"a": 3.79, "c": 12.717}, "sites": [["Hf", "1a", 0, 0, 0], ["Ti", "1a", 0, 0, 0.2913], ["Ti", "1b", "1/3", "2/3", 0.4984], ["Ti", "1b", "1/3", "2/3", 0.78], ["Sb", "1a", 0, 0, 0.6393], ["Sb", "1b", "1/3", "2/3", 0.1514], ["As", "1c", "2/3", "1/3", 0.3949], ["As", "1c", "2/3", "1/3", 0.8827]], "relaxed_in": "r²SCAN", "starting_structure": "a calculated one from the Open Quantum Materials Database"}, "values": {"sites": {"Hf": {"Vzz_1e21_V_per_m2": -4.68, "asymmetry": 0.0, "isotope": "177Hf", "quadrupole_coupling_size_MHz": 381, "highest_NQR_line_MHz": 81.6}, "Ti1": {"Vzz_1e21_V_per_m2": -1.13, "asymmetry": 0.0, "isotope": "49Ti", "quadrupole_coupling_size_MHz": 6.78, "highest_NQR_line_MHz": 1.45}, "Ti2": {"Vzz_1e21_V_per_m2": -1.2, "asymmetry": 0.0, "isotope": "49Ti", "quadrupole_coupling_size_MHz": 7.17, "highest_NQR_line_MHz": 1.54}, "Ti3": {"Vzz_1e21_V_per_m2": -1.4, "asymmetry": 0.0, "isotope": "49Ti", "quadrupole_coupling_size_MHz": 8.37, "highest_NQR_line_MHz": 1.79}, "Sb1": {"Vzz_1e21_V_per_m2": -6.1, "asymmetry": 0.0, "isotope": "121Sb", "quadrupole_coupling_size_MHz": 80.1, "highest_NQR_line_MHz": 24.0}, "Sb2": {"Vzz_1e21_V_per_m2": -4.14, "asymmetry": 0.0, "isotope": "121Sb", "quadrupole_coupling_size_MHz": 54.3, "highest_NQR_line_MHz": 16.3}, "As1": {"Vzz_1e21_V_per_m2": 2.63, "asymmetry": 0.0, "Vzz_axis": "along c", "isotope": "75As", "quadrupole_coupling_size_MHz": 19.8, "highest_NQR_line_MHz": 9.89}, "As2": {"Vzz_1e21_V_per_m2": 2.17, "asymmetry": 0.0, "Vzz_axis": "along c", "isotope": "75As", "quadrupole_coupling_size_MHz": 16.3, "highest_NQR_line_MHz": 8.17}}}, "ground_state": {"method": "r²SCAN", "program": "dft", "energy_above_hull_meV_per_atom": 2, "magnetic_order": "none"}, "notes_on_the_results": {"notes": ["By Löwdin's projections, As1's p orbital along the axis of Vzz holds 1.32 electrons, and the two across it 1.33 each on average; As2's p orbital along the axis of Vzz holds 1.30 electrons, and the two across it 1.31 each on average. These counts move charge from anions to cations, so they compare only between sites with like neighbours, and to about 0.03 electron. In our tests an imbalance of under 0.2 electron followed the gradient poorly.", "At Hf, Ti1, Ti2, Ti3, Sb1 and Sb2, a coarser mesh of k-points may change the gradient by up to a quarter, or by 0.04 × 10²¹ V/m² where it is small."]}, "run_times": {"this_property": ["r²SCAN single point with electric field gradients, 2 runs (8 atoms): 17 s (1,445 k-points) and 31 s (3,388 k-points) on 16 vCPUs (AMD EPYC).", "r²SCAN single point (8 atoms, 676 k-points): 27 s on 4 vCPUs (AMD EPYC).", "Together these used 15 vCPU-minutes."]}}